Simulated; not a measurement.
{"material": "amorphous In₇₉Sn₁₃Ga₈ oxide", "family": "amorphous oxide semiconductors", "design": {"base": "In", "second": "Sn", "second_percent": 13, "third": "Ga", "third_percent": 8, "fourth": null, "fourth_percent": 0}, "nominal_atomic_percent": {"Ga": 3.12, "In": 30.8, "O": 61.01, "Sn": 5.07}, "method": "One cell of this glass, which learned potentials quenched from the melt and DFT then relaxed. One cell's values scatter about the glass's. Springs kept the hot anions from pairing. So fast a quench leaves more disorder than a real glass has, and the composition may really crystallise or unmix. VASP then calculated the cells in r²SCAN+rVV10 at one k-point, without spin. A cell counts as relaxed if no force is over 0.15 eV/Å. A learned potential proposes how the ions follow a strain or a field, and directions in which it slides are pinned. That can leave one cell's modulus a fifth too high. The moduli are Voigt's averages, an upper bound. Neighbours are counted within 1.32 times the cation's usual distance to its three nearest anions, and their means are over the cations. The mean bond length averages each kind of bond's median. The formation energy is from the elements' crystals and molecules, whose runs had their own cutoff and k-meshes, with no correction. The electrons' responses are plain r²SCAN's. ε∞ is from our DFT code, by perturbation theory on a 3×3×3 mesh, with the cells as VASP had relaxed them. The ions' part of κ is VASP's, with Born charges from a finite field at one k-point. The spectrum is VASP's, of independent electrons on a 3×3×3 mesh, with the empty bands raised by HSE06's shift. Tauc's line is fitted where α is 30,000 to 200,000 per cm, and no gap is given where it ends well below the cells' lowest transitions. The index is at 633 nm, from our DFT code's ε∞, with that spectrum's dispersion.", "check_against_measurements": {"summary": "Against measurements on dense films and bulk glasses of oxides and oxynitrides, this method's mean error, and its root-mean-square error in a change, were: density 1% low and 5% (45 cases); Young's modulus 18% low and 21% (29 cases); index 1% high and 3% (34 cases); dielectric constant κ 3% low and 37% (76 cases); Tauc gap 13% low and 23% (31 cases, and 1 with no value). Over amorphous materials of all sorts, they were 1% high and 2% for 50 bond lengths, and 1% high and 13% for 53 coordination numbers. No formation energy or thermal conductivity was compared. Those cases had ε∞ from VASP's finite field at one k-point, so the index and κ with our DFT code's ε∞ haven't been compared with measurements.", "properties": {"density": {"bar": "met", "least_change_taken_as_resolved": "12%"}, "Young's modulus": {"bar": "missed, with an error in a change of 21% (23% among films), against a bar of 11% and 64% for predicting no change", "least_change_taken_as_resolved": "26%"}, "refractive index": {"bar": "missed, with an error in a change of 4.1% among films, against a bar of 3.5% and 19% for predicting no change", "least_change_taken_as_resolved": "7%"}, "dielectric constant κ": {"bar": "missed, with an error in a change of 37% (45% among films), against a bar of 15% and 90% for predicting no change", "least_change_taken_as_resolved": "57%"}, "mean bond length": {"bar": "missed, with an error in a change of 2.7% among films, against a bar of 2% and 22% for predicting no change", "least_change_taken_as_resolved": "4%"}, "mean coordination number": {"bar": "missed, with an error in a change of 13% (15% among films), against a bar of 10% and 69% for predicting no change", "least_change_taken_as_resolved": "17%"}}}, "atoms_in_the_cell": {"Ga": 3, "In": 31, "O": 61, "Sn": 5}, "density_g_per_cm3": 6.704, "youngs_modulus_gpa": 111.279, "mean_coordination": 5.692, "mean_bond_length_angstrom": 2.146, "formation_energy_ev_per_atom": -1.779, "static_dielectric_constant": 15.766, "refractive_index": 2.191, "bulk_modulus_gpa": 117.938, "shear_modulus_gpa": 41.437, "electronic_dielectric_constant": 4.464, "hse06_gap_between_levels_at_gamma_ev": 2.045, "failures": [], "structure_from_the_learned_potential": {"cubic_cell_side_angstrom": 10.998, "positions_angstrom": {"Ga": [[0.098, 6.724, 2.332], [9.974, 6.91, 10.029], [2.054, 9.566, 2.943]], "In": [[1.244, 4.586, 9.017], [5.598, 8.615, 7.01], [8.665, 9.106, 8.66], [2.897, 1.918, 3.79], [1.098, 6.933, 6.754], [4.019, 2.84, 10.156], [5.508, 0.036, 8.79], [4.297, 7.886, 0.799], [0.014, 1.944, 5.442], [8.979, 4.186, 10.805], [3.042, 10.362, 6.152], [6.741, 3.006, 8.538], [8.069, 8.232, 1.178], [8.352, 0.821, 6.957], [8.696, 4.215, 3.651], [5.979, 1.781, 5.239], [10.972, 1.846, 1.667], [1.198, 4.48, 4.277], [2.091, 9.017, 9.1], [5.976, 8.852, 3.969], [3.333, 7.013, 3.741], [5.871, 5.38, 5.528], [8.742, 7.423, 4.765], [6.973, 6.314, 9.166], [8.377, 0.926, 10.876], [10.803, 9.672, 0.325], [8.442, 0.268, 3.198], [9.252, 4.355, 6.905], [0.337, 1.32, 8.681], [5.364, 10.892, 1.777], [2.624, 0.359, 0.421]], "O": [[5.4, 6.715, 4.051], [1.379, 7.833, 3.01], [1.099, 0.555, 6.759], [1.982, 2.475, 0.822], [8.658, 9.714, 10.661], [0.045, 5.323, 7.486], [5.433, 4.465, 9.308], [7.982, 4.535, 1.685], [3.121, 3.936, 3.391], [8.19, 8.907, 3.163], [10.723, 5.25, 10.357], [7.197, 8.415, 5.676], [6.588, 9.16, 8.724], [10.274, 3.905, 5.052], [7.276, 2.911, 10.723], [0.904, 5.026, 2.187], [4.314, 8.874, 5.404], [8.197, 6.591, 10.874], [7.974, 5.42, 5.43], [8.202, 4.522, 8.735], [2.319, 6.951, 8.666], [3.823, 8.897, 2.767], [9.667, 0.139, 1.462], [2.103, 6.138, 5.147], [10.033, 2.315, 7.399], [3.546, 0.543, 2.423], [3.892, 9.892, 8.049], [4.731, 2.051, 8.307], [1.54, 8.967, 7.033], [9.613, 0.258, 5.103], [6.062, 8.921, 1.434], [5.521, 6.483, 7.422], [5.125, 7.055, 10.067], [1.85, 3.03, 5.701], [9.714, 6.172, 3.423], [9.807, 10.474, 7.687], [0.869, 2.134, 3.511], [1.09, 10.889, 9.945], [1.565, 10.264, 4.585], [4.973, 3.604, 5.959], [8.829, 7.101, 8.417], [10.109, 2.237, 10.629], [10.251, 7.72, 1.014], [2.886, 4.722, 10.403], [2.064, 2.569, 8.733], [6.343, 0.017, 3.796], [7.022, 1.084, 1.514], [3.558, 6.22, 1.772], [3.851, 1.255, 5.574], [7.545, 2.743, 6.534], [7.48, 0.968, 8.976], [4.661, 3.37, 1.097], [10.964, 8.417, 9.56], [2.987, 9.234, 10.96], [6.354, 0.183, 6.648], [10.417, 8.062, 5.792], [6.591, 3.186, 3.686], [1.146, 10.558, 1.694], [9.192, 2.289, 2.87], [4.621, 0.718, 10.715], [2.982, 4.743, 7.63]], "Sn": [[3.358, 2.892, 6.968], [2.784, 4.389, 1.464], [0.021, 9.94, 6.023], [6.562, 3.112, 1.659], [4.038, 5.89, 8.864]]}}, "structure_relaxed_by_dft": {"cubic_cell_side_angstrom": 10.975, "positions_angstrom": {"Ga": [[0.102, 6.715, 2.325], [9.964, 6.893, 10.004], [2.063, 9.571, 2.925]], "In": [[1.233, 4.561, 9.006], [5.57, 8.577, 7.005], [8.647, 9.085, 8.627], [2.893, 1.917, 3.783], [1.104, 6.923, 6.755], [3.991, 2.827, 10.132], [5.504, 0.029, 8.772], [4.303, 7.873, 0.791], [0.006, 1.947, 5.416], [8.946, 4.187, 10.785], [3.039, 10.333, 6.133], [6.713, 2.999, 8.513], [8.062, 8.203, 1.179], [8.338, 0.823, 6.935], [8.675, 4.204, 3.653], [5.96, 1.765, 5.229], [10.942, 1.848, 1.666], [1.202, 4.492, 4.279], [2.096, 9.007, 9.084], [5.98, 8.839, 3.972], [3.346, 7.02, 3.743], [5.856, 5.348, 5.5], [8.719, 7.407, 4.764], [6.959, 6.315, 9.139], [8.349, 0.919, 10.855], [10.781, 9.659, 0.317], [8.418, 0.254, 3.199], [9.234, 4.356, 6.897], [0.323, 1.311, 8.657], [5.348, 10.86, 1.765], [2.614, 0.372, 0.415]], "O": [[5.424, 6.697, 4.018], [1.391, 7.829, 2.995], [1.097, 0.568, 6.743], [1.98, 2.48, 0.805], [8.636, 9.686, 10.633], [0.045, 5.314, 7.476], [5.4, 4.437, 9.299], [7.963, 4.519, 1.693], [3.121, 3.938, 3.388], [8.182, 8.893, 3.166], [10.705, 5.228, 10.341], [7.187, 8.405, 5.691], [6.571, 9.12, 8.719], [10.259, 3.917, 5.045], [7.25, 2.899, 10.699], [0.9, 5.011, 2.178], [4.29, 8.821, 5.386], [8.183, 6.551, 10.856], [7.956, 5.409, 5.419], [8.173, 4.515, 8.716], [2.327, 6.951, 8.647], [3.844, 8.901, 2.752], [9.636, 0.139, 1.462], [2.116, 6.142, 5.147], [10.006, 2.321, 7.385], [3.534, 0.544, 2.415], [3.888, 9.87, 8.032], [4.719, 2.026, 8.284], [1.539, 8.959, 7.019], [9.588, 0.247, 5.091], [6.072, 8.901, 1.414], [5.504, 6.448, 7.399], [5.12, 7.034, 10.046], [1.841, 3.031, 5.693], [9.679, 6.169, 3.404], [9.798, 10.458, 7.675], [0.872, 2.127, 3.496], [1.091, 10.869, 9.917], [1.559, 10.256, 4.569], [4.96, 3.585, 5.96], [8.815, 7.078, 8.388], [10.088, 2.237, 10.61], [10.234, 7.713, 1.005], [2.87, 4.73, 10.383], [2.066, 2.547, 8.727], [6.318, 0.017, 3.795], [7.004, 1.082, 1.521], [3.549, 6.22, 1.773], [3.841, 1.243, 5.56], [7.525, 2.742, 6.507], [7.471, 0.96, 8.95], [4.643, 3.371, 1.092], [10.955, 8.403, 9.528], [2.981, 9.225, 10.951], [6.342, 0.168, 6.633], [10.398, 8.044, 5.78], [6.551, 3.178, 3.681], [1.131, 10.562, 1.686], [9.181, 2.272, 2.913], [4.619, 0.712, 10.694], [2.965, 4.727, 7.615]], "Sn": [[3.344, 2.875, 6.958], [2.781, 4.391, 1.459], [0.025, 9.922, 6.009], [6.534, 3.106, 1.655], [4.023, 5.87, 8.851]]}}, "run_times": ["r²SCAN response to a field in our DFT code, 4 runs (100 atoms): 29 to 34 s each on one H100."]}